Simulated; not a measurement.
{"formula": "KCeGeSe4", "space_group": "P2_1", "property": "refractive index and optical absorption", "method": {"name": "r²SCAN+rVV10 by independent particles, moved to HSE06's gap, without excitons, local fields, phonons or spin–orbit coupling", "program": "dft", "known_error": "We have no test on magnets, and in our tests on 54 other crystals with direct gaps over 1.2 eV, it missed the refractive index measured below the gap by 3% on average."}, "notes": ["Spin–orbit coupling, which is left out, splits a partly filled f shell, and may change the gap and this spectrum markedly.", "The onsets share the error of HSE06's gap. We have no test on such magnets, and in our tests on 44 magnetic insulators of 3d metals HSE06 missed the measured gap by 0.7 eV on average.", "Coordinates of k are in the reciprocal axes of the conventional cell.", "The remaining notes are on the crystal's structure and ground state.", "r²SCAN leaves the 4f electron of trivalent Ce at the Fermi level, which can make an insulator a metal. A partly filled 4f shell has several states in r²SCAN, and a calculation can end in one that is up to 0.1 eV per atom above the lowest.", "r²SCAN+rVV10 can choose the wrong magnetic order, or give one to a crystal that really has none."], "caution": "Some of these results are doubtful; see the notes after them.", "structure": {"cell": {"a": 6.866, "b": 7.031, "c": 8.885, "beta": 107.93}, "sites": [["K", "2a", 0.2461, 0, 0.4381], ["Ce", "2a", 0.2659, 0.0106, 0.9431], ["Ge", "2a", 0.2838, 0.4752, 0.1841], ["Se", "2a", 0.0779, 0.4228, 0.9208], ["Se", "2a", 0.0865, 0.4723, 0.3549], ["Se", "2a", 0.4678, 0.732, 0.7656], ["Se", "2a", 0.4886, 0.75, 0.22]], "relaxed_in": "r²SCAN+rVV10", "starting_structure": "a calculated one from the Materials Project"}, "values": {"refractive_index_at_long_wavelengths": 2.26, "electronic_permittivity": 5.09, "refractive_index_at_589_nm": 2.36, "refractive_index_at_589_nm_by_polarisation": {"perpendicular to the ab plane": 2.27, "along b": 2.39, "along a": 2.41}, "birefringence_at_long_wavelengths": 0.107, "birefringence_at_589_nm": 0.139, "abbe_number": null, "onset_of_direct_absorption_at_1_per_μm_eV": 2.58, "onset_above_band_gap_eV": 0.1, "onset_of_direct_absorption_at_10_per_μm_eV": 4.02, "direct_absorption_at_589_nm_per_μm": 0, "efficiency_of_an_ideal_solar_cell_0.5_μm_thick_by_direct_absorption_percent": 6.6}, "ground_state": {"method": "r²SCAN+rVV10", "program": "dft", "energy_above_hull_meV_per_atom": 0, "magnetic_order": "ferromagnetic", "kind_of_order_is_decided_in_this_method": false}, "notes_on_the_results": {"notes": ["Every transition is moved up by 1.63 eV, which makes the least direct gap 2.55 eV, as in HSE06. The band gap in HSE06 is 2.49 eV, and without phonons nothing is absorbed between the two.", "The transition across r²SCAN+rVV10's least direct gap, at the zone-boundary point k = (0, 0, 0.5), is forbidden or nearly so: its Kane energy 2|p|²/m is under 0.01 eV. The first transition at that point whose mean Kane energy is 1 eV or more lies 1.66 eV higher.", "Some polarisation reaches 1 per μm at 2.56 eV, and at 3.79 eV all of them do, a spread of 1.23 eV. The first polarisation lies along b and the last perpendicular to the ab plane, 90° apart. In between, the strongest absorption falls back to 0.22 per μm, at 2.84 eV.", "Up to 10 eV, the mean ε₂, smoothed, has a peak of 10 at 7.6 eV.", "The mean index rises by 0.1243 from 656 to 486 nm, for an Abbe number of 10.9, which doesn't count, since the crystal absorbs at or near those wavelengths.", "Sunlight (AM1.5G) offers 6.4 mA/cm² above the band gap of 2.49 eV, of which a film 500 nm thick on a mirror, with no reflection at its front, absorbs 3.3 by direct transitions. With only the radiative loss of a perfect absorber with that gap, a film's efficiency would be 6.6%. That is as uncertain as the absorption near the edge.", "The shift exceeds the gap that it corrects, so the strength of the absorption near the edge is uncertain. Where that absorption is strong, the index is uncertain too, even at long wavelengths. In a magnet one shift for all transitions is crude, and those within an ion's own shell, which colour many such crystals, are missing. r²SCAN+rVV10 misplaces the f levels of Ce, so the transitions from or to them are unreliable.", "The remaining notes are on the crystal's structure and ground state.", "The magnetic order is undecided, since the lowest states are too close to rank with confidence.", "Beside the open 4f shell of trivalent Ce, the gap in r²SCAN+rVV10 usually opens at the 4f levels, and one of this size was typically a third of HSE06's in our tests."]}, "run_times": {"this_property": ["HSE06 single point with band energies, with its SCF unconverged, 2 runs (14 atoms, 3×3×3 k-mesh, bands at 7 k-points, spin-polarised): 1.9 to 3.2 min each on 16 vCPUs (AMD EPYC).", "PBEsol+U single point, 2 runs (14 atoms, 6 k-points, spin-polarised): 17 s to 4.0 min each on 4 vCPUs (AMD EPYC).", "PBEsol+U search for the lowest filling of the orbitals (14 atoms, 6 k-points, spin-polarised, light settings): 61 s on 4 vCPUs (AMD EPYC).", "HSE06 single point with band energies (14 atoms, 3×3×3 k-mesh, bands at 7 k-points, spin-polarised): 23 min on 16 vCPUs (AMD EPYC).", "r²SCAN+rVV10 single point with independent-particle optics, 2 runs (14 atoms, 96 k-points, spin-polarised): 8.6 min (1 k-point for the optics, 47 empty bands) and 39 min (96 empty bands) on 16 vCPUs (AMD EPYC).", "Together these used 21 vCPU-hours."]}}